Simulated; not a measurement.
{"formula": "Na3TmCl6", "space_group": "R-3", "property": "refractive index and optical absorption", "method": {"name": "r²SCAN+rVV10 by independent particles, moved to HSE06's gap, without excitons, local fields, phonons or spin–orbit coupling", "program": "our DFT code", "known_error": "We have no test with 4f electrons held in the core, and in our tests on 54 other crystals with direct gaps over 1.2 eV, it missed the refractive index measured below the gap by 3% on average."}, "notes": ["The 4f electrons of Tm are held in the core, so every transition from or to them is missing, and the real crystal can absorb light below these onsets.", "The onsets rest on HSE06's gap, which is too narrow in such halides, and leave out excitons, which lower a real edge and so take back part of that error. In our tests on five, that gap lay from 1.5 eV under the measured edge of absorption to 0.3 above it.", "The remaining notes are on the crystal's structure and ground state.", "Tm is calculated as trivalent, with its 4f electrons held in the core, so their moment and levels are left out. Its PAW file is pslibrary's, regenerated with an added f projector that was set by agreement with VASP.", "Tm's empty 4f level may really lie below the conduction band, and narrow the gap.", "The gap in r²SCAN+rVV10 is usually too narrow, unless a real 4f level lies inside it."], "caution": "The crystal's structure or ground state is in some doubt; see the notes after the results.", "structure": {"cell": {"a": 6.927, "c": 18.338}, "sites": [["Na", "3a", 0, 0, 0], ["Na", "6c", 0, 0, 0.3019], ["Tm", "3b", 0, 0, 0.5], ["Cl", "18f", 0.0233, 0.3101, 0.5849]], "relaxed_in": "r²SCAN+rVV10", "starting_structure": "a calculated one from the Open Quantum Materials Database"}, "values": {"refractive_index_at_long_wavelengths": 1.64, "electronic_permittivity": 2.7, "refractive_index_at_589_nm": 1.67, "refractive_index_at_589_nm_by_polarisation": {"across c": 1.66, "along c": 1.67}, "birefringence_at_long_wavelengths": 0.011, "birefringence_at_589_nm": 0.012, "abbe_number": 43, "onset_of_direct_absorption_at_1_per_μm_eV": 7.0, "onset_above_band_gap_eV": 0.0, "onset_of_direct_absorption_at_10_per_μm_eV": 7.04, "direct_absorption_at_589_nm_per_μm": 0, "efficiency_of_an_ideal_solar_cell_0.5_μm_thick_by_direct_absorption_percent": 0.0}, "ground_state": {"method": "r²SCAN+rVV10", "program": "our DFT code", "energy_above_hull_meV_per_atom": 12, "magnetic_order_without_4f_moments": "none"}, "notes_on_the_results": {"notes": ["Every transition is moved up by 0.72 eV, which makes the least direct gap 7.00 eV, as in HSE06. That is also its band gap.", "The transition across r²SCAN+rVV10's least direct gap, at Γ, is allowed: its Kane energy 2|p|²/m is 4.12 eV, as a mean over polarisations (0.00 across c and 12 along c). Another strong transition lies only 0.07 eV higher, and isn't counted.", "The polarisations' onsets lie close together: their spread, from where one reaches 1 per μm to where all do, is 0.02 eV.", "Up to 14 eV, the mean ε₂, smoothed by 0.1 eV, has peaks of 4.9 at 7.5 eV, 3.9 at 9.8 eV and 4.0 at 10.5 eV.", "The remaining notes are on the crystal's structure and ground state.", "The crystal lies 12 meV per atom above another structure of this formula, one from the Materials Project in space group P2_1/c."]}, "run_times": {"this_property": ["Our DFT code, HSE06 single point with band energies (10 atoms, 25 k-points, bands at 5 k-points): 46 s on 16 vCPUs (Intel Xeon).", "Our DFT code, r²SCAN+rVV10 single point with independent-particle optics (10 atoms, 4×4×4 k-mesh, 96 bands, k·p interpolation between the k-points): 84 s on 4 vCPUs (Intel Xeon).", "Our DFT code, r²SCAN+rVV10 single point with independent-particle optics (10 atoms, 4×4×4 k-mesh, 1 k-point for the optics, 35 empty bands): 31 s on 4 vCPUs (Intel Xeon).", "Together these used 20 vCPU-minutes."]}}